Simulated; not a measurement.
{"step": "Co(CH3C(O)CC(CH3)O)* → Co* + CH3C(O)CC(CH3)O*", "face": "CoSi₂(110)", "about": "Part of a network of reactions for the thermal atomic layer deposition of CoSi2 on itself. The slab was cut from the crystal at rev-vdW-DF2's lattice (a = 5.349 Å), and is 7.6 Å thick, with its lowest 60% of atoms held and Co and Si outermost. In rev-vdW-DF2 its surface energy is 16% above that of the lowest face that was tried, (111), at chemical potentials midway between those of the film's equilibria with its two neighbouring solids. In rev-vdW-DF2's tests of this slab with Cl, CO and an adatom, a finer k-mesh than the energies' moved an energy of adsorption by up to 0.03 eV (1.8%), a wider cell (where the site was the same) by 0.02 eV (1.3%), and more held layers by 0.03 eV (1.8%), where the percentages are of those energies' mean size.", "method": "Plane-wave PAW DFT in our DFT code. rev-vdW-DF2 made the structures and vibrations, from starts that learned potentials proposed, and r²SCAN+rVV10, optB88-vdW and RPBE are single points on those structures. optB88-vdW is close kin to rev-vdW-DF2, so their agreement shows little, and RPBE has no dispersion, so it binds large fragments too weakly. A star marks what is adsorbed. Each fragment is alone in its cell on a clean face, where a film that grows is crowded and rough. Energies are electronic, with no zero-point energy unless they say so. The slab is Co30Si60, with its lowest 54 atoms held, in a cell of 1.21 nm² by 25 Å, with a dipole correction. Its k-mesh is 2×2 shifted for structures and 3×3 shifted for energies, which are extrapolated from a Gaussian smearing of 0.2 eV. Each energy had a search for lower electronic states. rev-vdW-DF2's also tested for a magnet, and the other methods have spin only where it found one. Wavenumbers are with the slab held still, so by the reduced mass the stretch of a bond to one of its atoms is too low, by up to about half where that atom is much the lighter. Reactants and products are each at their lowest found, and apart, from runs that aren't among those timed here. Atoms count as bonded within 1.22 times the sum of their covalent radii plus 0.1 Å, and hollows of different stacking aren't told apart.", "search": "The learned potential PET-MAD began 32 scans, and refined the lowest, which it also tried at 24 other places. Another learned potential climbed from 32 copies of the lowest tops. DFT tried 2 of the lowest paths, and a lower one may exist. Moves between sites and conformers are taken to be faster than the step. One calculator jumped between all these structures, which is the likely cause of any warning on its trajectory's energy.", "known_errors": ["Against 15 barriers of small molecules on Ru, Rh, Ir and NiAl, derived from measurements (three are those of functionals that match molecular beams, one of them RPBE), the mean absolute error was 0.41 eV (46% of the mean size) in rev-vdW-DF2, 0.50 (55%) in r²SCAN+rVV10, 0.35 (39%) in optB88-vdW and 0.16 (18%) in RPBE. On average rev-vdW-DF2 put the 7 from the gas 0.56 eV (77%) too low, the 5 splittings on the surface 0.29 eV (31%) too low and the 3 recombinations 0.28 eV (22%) too high. In rev-vdW-DF2, 29 differences between them of over 0.2 eV (0.87 on average) were 58% off, and 86% had the right sign. So rev-vdW-DF2 missed our pass mark (0.2 eV and 25%, with differences under 50% off and 85% right in sign). RPBE met it. Trends between faces are barely tested. No measured case had a halogen, a precursor or a large ligand, or was on Mo or a silicide.", "In all 26 whole reactions that were checked against tabulated enthalpies (of metal halides, carbonyls and RuO₄), all four methods put the way from the gaseous precursor to the film too far uphill, by a mean 1.6 to 1.9 eV a molecule (47% to 57% of the mean size). Their spread doesn't show this error, and how it's shared among the steps is unknown.", "A random 162 steps were searched again on PET-MAD alone, about three times as hard and from another seed. In rev-vdW-DF2 its top was over 0.1 eV lower (about 14% of a typical barrier) in 24, and that much higher in 11. Only 10 of the lower ones were converged saddles that lead to the products, and those were at most 0.5 eV lower.", "As a test of the program alone, VASP made r²SCAN+rVV10 single points on the same structures for 1099 steps of smaller fragments without spin. Its barriers differed from our DFT code's by a mean 0.004 eV (0.6% of their mean size), and by at most 0.03."], "outcome": "The top is a saddle that was converged on DFT's forces, with a negative curvature along its mode. DFT relaxations from its two sides gave the structures before and after it. Those could stop at 0.05 eV/Å, so either may be a shelf and no true minimum.", "top_above_the_reactants_eV": {"rev-vdW-DF2": 0.37, "r²SCAN+rVV10": 0.36, "optB88-vdW": 0.3, "RPBE": 0.15, "range": "0.22 eV, 75% of their mean size (0.07 eV without RPBE)"}, "reaction_energy_eV": {"rev-vdW-DF2": -0.48, "r²SCAN+rVV10": -0.53, "optB88-vdW": -0.57, "RPBE": -0.43, "range": "0.14 eV, 28% of their mean size (0.09 eV without RPBE)", "signs": "agree"}, "rates": {"about": "By transition-state theory, at kT/h over the highest in free energy of the top and the two sides, with no tunnelling, diffusion or count of equivalent paths. Where two fragments meet, a constant is per site, and is to be multiplied by both coverages. The adsorbate's atoms vibrate harmonically on a rigid slab, with imaginary modes and those under 50 cm⁻¹ raised to that, which understates the entropy of what is loosely bound.", "°C": [200, 300, 400], "forward": {"rev-vdW-DF2_zero_point_change_to_the_top_eV": 0.02, "rev-vdW-DF2_prefactor_over_the_top_at_300_°C_per_s": "5.5e+12", "log10_rate_constant_per_s": {"rev-vdW-DF2": [8.7, 9.4, 9.9], "r²SCAN+rVV10": [8.7, 9.4, 9.9], "optB88-vdW": [9.3, 9.9, 10.3], "RPBE": [10.9, 11.2, 11.5], "range": [2.2, 1.8, 1.6], "range_without_RPBE": [0.6, 0.5, 0.4]}}, "backward": {"rev-vdW-DF2_zero_point_change_to_the_top_eV": 0.02, "rev-vdW-DF2_prefactor_over_the_top_at_300_°C_per_s": "2.5e+13", "log10_rate_constant_per_s": {"rev-vdW-DF2": [4.2, 5.8, 7.0], "r²SCAN+rVV10": [3.7, 5.4, 6.6], "optB88-vdW": [3.9, 5.6, 6.7], "RPBE": [6.9, 8.1, 8.9], "range": [3.2, 2.7, 2.3], "range_without_RPBE": [0.5, 0.4, 0.4]}}}, "in_rev-vdW-DF2": {"apart": {"Co(CH3C(O)CC(CH3)O)*": "Co to 4 Co and 6 Si; O to 1 Si (×2); C to 1 Co", "Co*": "Co to 4 Co and 6 Si", "CH3C(O)CC(CH3)O*": "O to 1 Si (×2); C to 1 Co and 1 Si; C to 1 Si"}, "along_the_path": {"before": {"eV_against_the_top_on_the_structures_mesh": -0.17, "parting_Co1–C8_Å": 2.08, "bonded": "Co to 4 Co and 6 Si; O to 1 Si; C to 1 Si; O to 1 Co"}, "top": {"eV_against_the_top_on_the_structures_mesh": 0.0, "parting_Co1–C8_Å": 2.7, "bonded": "Co to 4 Co and 6 Si; O to 1 Si; C to 1 Si; O to 1 Co"}, "after": {"eV_against_the_top_on_the_structures_mesh": -0.01, "parting_Co1–C8_Å": 3.0, "bonded": "Co to 4 Co and 6 Si; O to 1 Si; C to 1 Si; O to 1 Co"}}, "at_the_top": {"bonds_to_the_slab_Å": {"Co1–Si(s)": [2.32, 2.33, 2.34, 2.35, 2.44, 2.51], "Co1–Co(s)": [2.55, 2.58, 2.65, 2.71], "O7–Si(s)": [1.77], "C8–Si(s)": [1.95], "O14–Co(s)": [1.97]}, "own_bonds_Å": {"C2–C6": 1.5, "C6–O7": 1.32, "C6–C8": 1.39, "C8–C9": 1.44, "C9–C10": 1.5, "C9–O14": 1.27}, "bader_charge_e": -1.59, "bader_charges_e": {"Co1": -0.2, "C2": 0.03, "C6": 0.63, "O7": -1.32, "C8": -0.64, "C9": 0.8, "C10": 0.02, "O14": -1.1}, "work_function_eV": {"clean": 5.09, "with_it": 4.0}, "d_band_centre_of_the_bonded_atoms_when_clean_eV": -1.32, "largest_move_of_a_slab_atom_Å": 0.2, "wavenumbers_cm-1": "10i 49 84 128 136 155 176 204 213 223 229 250 303 303 378 495 549 594 628 646 834 945 991 1002 1007 1021 1263 1295 1337 1350 1398 1407 1428 1435 1465 1478 2939 2955 3018 3019 3055 3065", "structure_Å": "Co1 0.00 0.00 -0.05; C2 0.28 -2.48 3.96; H3 -0.16 -3.49 4.01; H4 1.20 -2.45 4.56; H5 -0.45 -1.78 4.42; C6 0.50 -2.13 2.53; O7 -0.25 -2.85 1.72; C8 1.35 -1.18 1.97; C9 2.01 -0.12 2.69; C10 2.06 0.02 4.19; H11 1.05 0.04 4.62; H12 2.57 0.96 4.43; H13 2.61 -0.82 4.64; O14 2.60 0.80 2.05; Co(s) 0.67 -1.85 -1.72; Co(s) -0.57 1.68 -1.89; Si(s) 1.39 0.38 -1.89; Si(s) -1.28 -0.53 -1.95; Co(s) -2.47 -0.95 -0.05; Co(s) 2.56 0.87 0.08; Si(s) -0.71 -2.40 0.06; Si(s) -1.93 1.29 0.06; Si(s) 1.99 -1.39 0.15; Si(s) 0.66 2.24 -0.01"}}, "doubts": ["Some of these results are doubtful; see the notes after them."], "notes_on_the_results": {"doubts": ["CH3C(O)CC(CH3)O* moves distant atoms of the slab by up to 0.45 Å, so its energy may include a change of the face itself."]}, "run_times": ["a search for a fragment's poses with the learned potential PET-MAD (104 atoms): 1,343 s on 16 vCPUs (AMD EPYC).", "a search for a step's saddles with the learned potential PET-MAD (104 atoms): 3,172 s on 16 vCPUs (Intel Xeon).", "rev-vdW-DF2 search for a saddle and its ends in our DFT code, with the learned potential PET-MAD choosing the steps, 2 runs (104 atoms): 628 to 1,813 s each on 16 vCPUs (AMD EPYC, Intel Xeon).", "rev-vdW-DF2 relaxation of a slab in our DFT code (90 atoms): 25 s on 16 vCPUs (AMD EPYC).", "rev-vdW-DF2 single point on a slab in our DFT code, with a search for lower electronic states, 3 runs (90 to 104 atoms): 59 to 470 s each on 16 vCPUs (AMD EPYC, Intel Xeon).", "r²SCAN+rVV10 single point on a slab in our DFT code, with a search for lower electronic states, 2 runs (90 to 104 atoms): 132 to 218 s each on 16 vCPUs (AMD EPYC).", "optB88-vdW single point on a slab in our DFT code, with a search for lower electronic states, 2 runs (90 to 104 atoms): 154 to 186 s each on 16 vCPUs (Intel Xeon).", "RPBE single point on a slab in our DFT code, with a search for lower electronic states, 2 runs (90 to 104 atoms): 38 to 59 s each on 16 vCPUs (AMD EPYC, Intel Xeon).", "searches for saddles and their ends with a learned potential, and not DFT (104 atoms): 71 s on one shared H100.", "rev-vdW-DF2 force constants of an adsorbate by finite differences in our DFT code, 3 runs (104 atoms): 369 to 984 s each on 16 vCPUs (AMD EPYC, Intel Xeon)."]}